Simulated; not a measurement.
{"formula": "SrPt2Zn2", "space_group": "I4/mmm", "property": "orbital make-up of the electronic states", "method": {"name": "r²SCAN, with Löwdin's projections of the states", "program": "our DFT code", "known_error": "In our tests on 61 crystals, our DFT code and VASP agreed within 0.05 eV on a centre and 1 point on a share nine times in ten, but another choice of orbitals often changes a share by 10 to 60% of itself, and typically moves a centre by 0.1 eV, or by 0.3 for an early metal's d and 0.7 for a metal's p."}, "notes": ["Our DFT code projects the states on free atoms' orbitals, made orthogonal by Löwdin's method, and our own script averages over energy, so counts and shares are approximate.", "A shell's centre is the mean energy of the middle 80% of its filled states, over all its element's atoms, and its marks are the means around their 10% and 90% points. Its count includes its share of the bonds, so a formally empty shell has one too.", "In our tests against measurement (in arXiv:1505.05245 and arXiv:2007.11150), r²SCAN put the d states of Zn and Cd 1.6 to 3.2 eV too high.", "Energies are from the Fermi level, and states are counted down to −12 eV, or −17 for Zn 3d. A shell may have gaps between its marks, so its centre is a mean and needn't be a level. Weight in a distant band can pull a mark far out, and the centre too.", "Densities of states are of both spins, and are converged to about 5%, except beside narrow peaks and in dips. Those at the Fermi level are averaged over about 0.1 eV, so beside a steep edge they take in its tail.", "The empty d shell of Sr is projected on for the shares, and not for the counts.", "The d shell of Sr is wide enough to take in part of the neighbours' states, so its weight at the Fermi level can be too high.", "These states are calculated without spin–orbit coupling, which would split Pt 5d."], "caution": "Some of these results are doubtful; see the notes after them.", "structure": {"cell": {"a": 4.229, "c": 11.03}, "sites": [["Sr", "2a", 0, 0, 0], ["Pt", "4e", 0, 0, 0.3805], ["Zn", "4d", 0, 0.5, 0.25]], "relaxed_in": "r²SCAN", "starting_structure": "a calculated one from the Open Quantum Materials Database"}, "values": {"filled_shells": {"Pt 5d": {"electrons_per_atom": 9.4, "centre_eV": -3.14, "lower_mark_eV": -4.9, "upper_mark_eV": -1.8}, "Zn 3d": {"electrons_per_atom": 10.0, "centre_eV": -7.29, "lower_mark_eV": -7.6, "upper_mark_eV": -6.7}}, "states_at_the_fermi_level_per_eV_per_atom": 0.32, "mean_states_per_eV_per_atom_in_ranges_from_the_fermi_level": {"−1.5 to 0 eV": 0.3, "−0.3 to 0 eV": 0.32, "0 to 0.3 eV": 0.36, "0 to 1.5 eV": 0.43}, "shares_at_the_fermi_level_percent": {"Pt 5d": 28, "Sr 4d": 18, "Zn 3d": 1, "the rest": 53}, "states_at_the_fermi_level_per_eV_per_atom_of_its_element": {"Sr 4d": 0.29, "Pt 5d": 0.23, "Zn 3d": 0.008}}, "ground_state": {"method": "r²SCAN", "program": "our DFT code", "energy_above_hull_meV_per_atom": 14, "magnetic_order": "none"}, "notes_on_the_results": {"notes": ["Within 1.5 eV of the Fermi level the density of states, per eV and atom and averaged over about 0.1 eV, is highest (0.49) at +1.35 eV. Within 1.5 eV of the Fermi level it is lowest (0.26) at −0.75 eV.", "The rest of the states lies in shells that aren't named, such as most elements' outer s, or in no orbital, as between the atoms. At the Fermi level it is so large that the named shells are a poor description. Most metals' empty p shells aren't projected on, so their neighbours' counts and shares take in part of that weight."]}, "run_times": {"this_property": ["Our DFT code, r²SCAN single point with density of states, 2 runs (5 atoms, 9×9×9 k-mesh, 17×17×17 k-mesh for the density of states): 35 to 36 s each on 4 vCPUs (AMD EPYC).", "Of these, the runs added for the analysis of the shells (methods run: r²SCAN) used 2.4 vCPU-minutes.", "Of these, the runs added for the analysis of the Fermi level (methods run: r²SCAN) used 2.3 vCPU-minutes.", "A calculation may also rest on runs that weren't added for it."]}}